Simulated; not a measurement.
{"formula": "IrSbSe", "space_group": "P2_13", "property": "Seebeck coefficient against doping and temperature", "of": {"carriers": "electrons"}, "method": {"name": "Boltzmann equation at a constant relaxation time, on HSE06's bands with spin–orbit coupling, as our own script fitted them to its levels and r²SCAN's", "program": "The DFT code and BoltzTraP2 26.3.1", "known_error": "In our only tests with gaps over 1 eV in r²SCAN, on three oxides and TiCoSb, whose gaps reach 2.2 eV, it fell short of all 14 measured coefficients, typically by a third."}, "notes": ["BoltzTraP2 interpolated the bands from 264 k-points that symmetry leaves distinct, and misses further points near the edges by about 3 meV.", "Each mass is that of one parabolic band with as many electrons and the same conductivity or Seebeck coefficient.", "While one sign of carrier conducts, the coefficient depends on how the relaxation time changes with energy, and not on its length. The second set of values has scattering in proportion to the density of states, which in doped crystals missed measurements by more, nearly always falling short, and sometimes had the wrong sign.", "Doping only moves the Fermi level in the static crystal's bands, which is crude at 10²¹ per cm³. Phonon drag and polarons are left out, and whether the crystal can be so doped or so heated isn't calculated.", "The remaining notes are on the crystal's structure and ground state.", "The gap in r²SCAN is typically 20 to 30% too narrow, by our tests."], "caution": "Some of these results are doubtful; see the notes after them.", "values": {"net_doping_per_cm3": [1e+18, 1e+19, 1e+20, 1e+21], "seebeck_coefficient_microvolt_per_K": {"300 K": [-659, -461, -268, -111], "600 K": [-758, -560, -363, -178], "900 K": [-805, -607, -409, -215]}, "seebeck_coefficient_with_scattering_by_density_of_states_microvolt_per_K": {"300 K": [-608, -411, -221, -77], "600 K": [-710, -512, -317, -142], "900 K": [-768, -570, -373, -188]}, "conductivity_over_relaxation_time_1e18_per_ohm_m_s": {"300 K": [0.021, 0.21, 2.1, 19], "600 K": [0.019, 0.19, 1.9, 19], "900 K": [0.019, 0.19, 1.9, 18]}, "undoped_seebeck_coefficient_microvolt_per_K": {"900 K": 457}, "undoped_seebeck_coefficient_with_scattering_by_density_of_states_microvolt_per_K": {"900 K": 852}, "undoped_conductivity_over_relaxation_time_1e18_per_ohm_m_s": {"900 K": 0.00029}, "undoped_carriers_of_each_sign_per_cm3": {"900 K": 4600000000000000.0}, "fermi_level_above_the_conduction_band_bottom_eV": {"300 K": [-0.14, -0.08, -0.01, 0.08], "600 K": [-0.33, -0.21, -0.09, 0.06], "900 K": [-0.54, -0.36, -0.18, 0.02]}, "conductivity_mass_in_electron_masses": {"300 K": [1.3, 1.3, 1.4, 1.5], "600 K": [1.5, 1.5, 1.5, 1.5], "900 K": [1.5, 1.5, 1.5, 1.5]}, "seebeck_mass_in_electron_masses": {"300 K": [3.6, 3.6, 3.7, 4.1], "600 K": [3.9, 3.9, 3.9, 4.0], "900 K": [3.7, 3.7, 3.7, 3.6]}, "highest_power_factor_over_relaxation_time_1e10_W_per_m_K2_s": {"300 K": 23, "600 K": 60, "900 K": 85}, "doping_at_that_power_factor_per_cm3": {"300 K": 1e+21, "600 K": 1e+21, "900 K": 1e+21}, "seebeck_coefficient_at_that_power_factor_microvolt_per_K": {"300 K": -111, "600 K": -178, "900 K": -215}, "gap_of_these_bands_eV": 1.82}, "structure": {"cell": {"a": 6.229}, "sites": [["Ir", "4a", 0.254, 0.254, 0.254], ["Sb", "4a", 0.626, 0.626, 0.626], ["Se", "4a", 0.8703, 0.8703, 0.8703]], "relaxed_in": "r²SCAN", "starting_structure": "a calculated one from the Materials Project"}, "ground_state": {"method": "r²SCAN", "program": "dft", "energy_above_hull_meV_per_atom": 0, "magnetic_order": "none"}, "notes_on_the_results": {"notes": ["The bands are r²SCAN's, corrected by a fit to HSE06's own levels at 46 k-points. Near the edges the fit misses a point that is left out of it by about 10 meV, on average.", "The bands have a gap of 1.82 eV, against a gap of 1.41 eV in r²SCAN with spin–orbit coupling.", "Within 0.3 eV of their bottom, the conduction bands have minima at a point near k = (0.17, 0, 0.15) (12 valleys, in one spin–orbit branch), at a point near k = (0.45, 0.45, 0.45) (one valley, in one spin–orbit branch, 0.04 eV higher), at a point near k = (0.5, 0.5, 0.45) (one valley, in one spin–orbit branch, 0.05 eV higher), at R (one valley, shared by 2 bands, 0.07 eV higher) and further off at other points. Here k is in the reciprocal axes of the conventional cell. Valleys with a barrier of under 15 meV between them count as one. Where the coupling parts the spins, a valley that is named for a point may lie beside it.", "The undoped values hang on the gap, and the coefficient above all on the assumption that electrons and holes have the same relaxation time. At 900 K they hold only for a perfect crystal, since a real one's defects can outnumber so few carriers. At 900 K the coefficient can be tens of μV/K off, since the sums count no state over 18 kT from the Fermi level. At 300 and 600 K the gap is too wide for the sums to give them.", "The highest power factor is sought among the dopings of 10¹⁷ to 10²¹ per cm³ that give the coefficient the carriers' own sign, and leave the Fermi level within 0.5 eV of the gap. At 300, 600 and 900 K it is still rising at one of those limits."]}, "run_times": {"this_property": ["r²SCAN+SOC single point with band energies, 6 runs (12 atoms, 54 k-points): from 19 s (bands at 22 k-points) to 83 s (bands at 76 k-points) on 16 vCPUs (Intel Xeon), summing to 5.8 min.", "r²SCAN+SOC single point with band energies, 3 runs (12 atoms, 54 k-points): from 48 s to 52 s (both of those: bands at 4 k-points) on 4 vCPUs (Intel Xeon), summing to 2.5 min.", "Gaussian-process model of a hybrid's correction to the bands, 4 runs: 2 to 3 s each on 4 vCPUs (AMD EPYC), summing to 9 s.", "HSE06+SOC single point with band energies, 7 runs (12 atoms, 3×3×3 k-mesh, bands at 6 k-points, light settings): 2.0 to 3.3 min each on 32 vCPUs (Intel Xeon), summing to 20 min.", "BoltzTraP2, band interpolation and Boltzmann transport (12 atoms, 20 bands, 264 irreducible k-points): 12 s on 4 vCPUs (AMD EPYC).", "BoltzTraP2, band interpolation and search for valleys (12 atoms, 20 bands, 264 irreducible k-points): 8 s on 4 vCPUs (AMD EPYC).", "Together these used 12 vCPU-hours."]}}